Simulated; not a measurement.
{"formula": "Ba2Cu2FeF12", "space_group": "P-1", "property": "electronic permittivity and Born charges", "method": {"name": "HSE06 perturbation theory, with the ions held, on the structure from r²SCAN+U (U = 2.5 eV on Fe), in its magnetic order", "program": "dft", "known_error": "In our tests of HSE06 on 15 magnetic insulators, beside four in which it gave no value or didn't finish, the electronic permittivity was typically 6% from the measured one, and no crystal's mean error was much over 10%, except in two compounds of Eu, whose values were 20 and 51% too high."}, "notes": ["The indices and the reflectance, at normal incidence, hold well below the gap and above the vibrations, and the polarisability is by Clausius and Mossotti's relation. A single permittivity is a mean over directions, and the single index and the reflectance follow from the mean electronic permittivity. The principal indices are listed lowest first, and the birefringence is their spread.", "Tensors have x along a and y in the plane of a and b, and a Born tensor is that of the atom at its site's listed position, with a row for each direction of the field. An element's sites are numbered in the structure's order.", "The structure's stability wasn't tested in HSE06.", "The remaining notes are on the crystal's structure and ground state.", "r²SCAN+U can choose the wrong magnetic order, or give one to a crystal that really has none."], "caution": "Some of these results are doubtful; see the notes after them.", "values": {"electronic_permittivity": 5.09, "refractive_index": 2.26, "principal_refractive_indices": [1.622, 1.677, 3.133], "birefringence": 1.511, "reflectance_below_the_gap": 0.149, "electronic_polarisability_Å3_per_formula_unit": 31.1, "electronic_permittivity_tensor": [[3.03, -0.84, 0.89], [-0.84, 6.03, -3.48], [0.89, -3.48, 6.2]], "born_charges_e": [{"site": "Ba", "mean": 2.84, "tensor": [[2.8, -0.06, -0.06], [-0.32, 3.19, 0.25], [0.4, -0.28, 2.53]]}, {"site": "Cu", "mean": 1.13, "tensor": [[2.35, 0.47, -0.69], [0.06, 1.03, 2.34], [0.07, 1.34, 0.02]]}, {"site": "Fe", "mean": 5.43, "tensor": [[3.59, 0.08, 1.7], [1.46, 3.7, -5.62], [-1.44, -0.23, 9.01]]}, {"site": "F1", "mean": -1.46, "tensor": [[-0.94, -0.14, -0.34], [-0.37, -1.92, 0.63], [0.06, 0.21, -1.53]]}, {"site": "F2", "mean": -2.73, "tensor": [[-2.48, 0.72, -1.04], [3.84, -2.58, 1.92], [-4.13, 1.88, -3.13]]}, {"site": "F3", "mean": 2.5, "tensor": [[-0.84, -1.29, 1.37], [-1.21, 4.11, -4.94], [1.3, -5.02, 4.24]]}, {"site": "F4", "mean": -1.02, "tensor": [[-0.91, 0.37, 0.37], [-0.15, -2.56, -1.73], [0.08, 1.17, 0.42]]}, {"site": "F5", "mean": -2.87, "tensor": [[-0.84, 0.5, -0.15], [-2.77, -3.43, 3.34], [3.36, 2.67, -4.34]]}, {"site": "F6", "mean": -1.11, "tensor": [[-0.94, -0.62, -0.31], [0.18, 0.31, 0.98], [-0.42, -1.86, -2.71]]}]}, "structure": {"cell": {"a": 5.317, "b": 6.872, "c": 7.36, "alpha": 64.7, "beta": 70.19, "gamma": 73.86}, "sites": [["Ba", "2i", 0.2078, 0.295, 0.2664], ["Cu", "2i", 0.4408, 0.7247, 0.3353], ["Fe", "1a", 0, 0, 0], ["F", "2i", 0.0411, 0.7149, 0.0035], ["F", "2i", 0.0953, 0.888, 0.2657], ["F", "2i", 0.2559, 0.4672, 0.5424], ["F", "2i", 0.3275, 0.8448, 0.5395], ["F", "2i", 0.3777, 0.0201, 0.8479], ["F", "2i", 0.4769, 0.3998, 0.8615]], "relaxed_in": "r²SCAN+U (U = 2.5 eV on Fe)", "starting_structure": "a guess, made by putting other elements into another crystal's structure, and relaxing or resizing it with learned potentials"}, "ground_state": {"method": "r²SCAN+U", "program": "dft", "energy_above_hull_meV_per_atom": 0, "magnetic_order": "antiferromagnetic", "kind_of_order_is_decided_in_this_method": false}, "notes_on_the_results": {"notes": ["For one entry of the Born tensor of the site Fe, PBEsol+U, on its own structure, gives 3.43 e and HSE06 gives 9.01 e. So large a difference is rare in our runs, and either calculation's Born charges may be far off, as may any figure that rests on them.", "Where the gap without exact exchange is narrow or closed, as it is here, HSE06's electronic permittivity can be far off.", "In HSE06, a Born charge on F is over +5 e in one direction, as in very few of our runs. So the electrons may be near an instability, and these values far off.", "The remaining notes are on the crystal's structure and ground state.", "The magnetic order is undecided, since the lowest states are too close to rank with confidence.", "The crystal has moments on Cu, which has no U, and in our tests on such compounds so narrow a gap in r²SCAN+U was typically a seventh of HSE06's."]}, "run_times": {"this_property": ["HSE06 single point (34 atoms, 24 k-points, spin-polarised): 32 min on 16 vCPUs (Intel Xeon).", "HSE06 DFPT permittivity and Born charges with their ground state (34 atoms, 24 k-points, further k-points of its own for the field's response, spin-polarised): 1.7 h on 32 vCPUs (Intel Xeon).", "Together these used 63 vCPU-hours."]}}